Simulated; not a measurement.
{"formula": "Na3Ce2(CO3)4F", "space_group": "P6_3/mmc", "property": "Raman spectrum", "method": {"name": "harmonic modes at Γ, from force constants by displacements in r²SCAN+U", "program": "The DFT code, with our own scripts for the modes and their symmetries", "known_error": "In our tests on 11 magnets with a gap, ten of them with a U, half of 62 measured Raman lines were met within 1.2%, and nine in ten within 3.8%; none of those crystals had an imaginary mode at Γ."}, "notes": ["Only a few kinds of bond are examined in naming a mode's motion, so it may also stretch others.", "Scattering by magnons is left out.", "The remaining notes are on the crystal's structure and ground state.", "In our tests on UO₂, CeO₂ and CeF₃, the gap in r²SCAN+U was about 1 to 3 eV too narrow (against the measured gaps in Chen and Kaltsoyannis, J. Phys. Chem. C 126, 11426, 2022; Lukens et al., Chemical Science, 2023; and Itoh et al., Journal of Luminescence, 2009).", "r²SCAN+U can choose the wrong magnetic order, or give one to a crystal that really has none."], "caution": "Some of these results are doubtful; see the notes after them.", "structure": {"cell": {"a": 5.076, "c": 22.643}, "sites": [["Na", "2b", 0, 0, 0.25], ["Na", "4f", "1/3", "2/3", 0.5237], ["Ce", "4f", "1/3", "2/3", 0.1449], ["C", "4e", 0, 0, 0.0626], ["C", "4f", "1/3", "2/3", 0.6765], ["O", "12k", 0.1463, 0.2926, 0.0617], ["O", "12k", 0.1876, 0.3752, 0.6752], ["F", "2c", "1/3", "2/3", 0.25]], "relaxed_in": "r²SCAN+U (U = 1 eV on Ce)", "starting_structure": "a calculated one from the Materials Project"}, "values": {"lines_allowed_by_symmetry": 30, "strongest_line_cm-1": null, "strongest_line_percent_of_area": null, "strongest_line_efficiency_1e-9_per_cm_per_sr": null, "total_efficiency_1e-9_per_cm_per_sr": null, "lines": [{"frequency_cm-1": 21, "symmetry": "E2g", "kinetic_energy_and_motion": "Ce 51%, O 32%"}, {"frequency_cm-1": 50, "symmetry": "E1g", "kinetic_energy_and_motion": "Ce 59%, O 33%"}, {"frequency_cm-1": 105, "symmetry": "E2g", "kinetic_energy_and_motion": "O 35%, F 30%, Na 17%"}, {"frequency_cm-1": 118, "symmetry": "E1g", "kinetic_energy_and_motion": "O 64%, Ce 21%; shifts CO₃ groups"}, {"frequency_cm-1": 122, "symmetry": "E2g", "kinetic_energy_and_motion": "F 49%, O 42%"}, {"frequency_cm-1": 130, "symmetry": "A1g", "kinetic_energy_and_motion": "Ce 57%, O 32%"}, {"frequency_cm-1": 135, "symmetry": "A1g", "kinetic_energy_and_motion": "Na 97%"}, {"frequency_cm-1": 150, "symmetry": "E2g", "kinetic_energy_and_motion": "Na 55%, Ce 25%, O 18%"}, {"frequency_cm-1": 160, "symmetry": "E1g", "kinetic_energy_and_motion": "Na 95%"}, {"frequency_cm-1": 162, "symmetry": "E2g", "kinetic_energy_and_motion": "Na 88%"}, {"frequency_cm-1": 174, "symmetry": "E1g", "kinetic_energy_and_motion": "O 98%; turns CO₃ groups"}, {"frequency_cm-1": 187, "symmetry": "E1g", "kinetic_energy_and_motion": "O 67%, Ce 18%; shifts CO₃ groups"}, {"frequency_cm-1": 196, "symmetry": "E2g", "kinetic_energy_and_motion": "O 90%; turns CO₃ groups"}, {"frequency_cm-1": 223, "symmetry": "E2g", "kinetic_energy_and_motion": "O 49%, Na 27%"}, {"frequency_cm-1": 241, "symmetry": "E1g", "kinetic_energy_and_motion": "O 98%; turns CO₃ groups"}, {"frequency_cm-1": 250, "symmetry": "E2g", "kinetic_energy_and_motion": "O 91%; turns CO₃ groups"}, {"frequency_cm-1": 255, "symmetry": "A1g", "kinetic_energy_and_motion": "O 60%, Ce 22%, C 18%; shifts CO₃ groups"}, {"frequency_cm-1": 320, "symmetry": "A1g", "kinetic_energy_and_motion": "O 62%, C 19%, Ce 18%; shifts CO₃ groups"}, {"frequency_cm-1": 679, "symmetry": "E1g", "kinetic_energy_and_motion": "O 91%; bends CO₃ groups"}, {"frequency_cm-1": 679, "symmetry": "E2g", "kinetic_energy_and_motion": "O 91%; bends CO₃ groups"}, {"frequency_cm-1": 711, "symmetry": "E1g", "kinetic_energy_and_motion": "O 92%; bends CO₃ groups"}, {"frequency_cm-1": 712, "symmetry": "E2g", "kinetic_energy_and_motion": "O 92%; bends CO₃ groups"}, {"frequency_cm-1": 860, "symmetry": "A1g", "kinetic_energy_and_motion": "C 78%, O 22%; bends CO₃ groups"}, {"frequency_cm-1": 893, "symmetry": "A1g", "kinetic_energy_and_motion": "C 77%, O 22%; bends CO₃ groups"}, {"frequency_cm-1": 1103, "symmetry": "A1g", "kinetic_energy_and_motion": "O 100%; stretches C–O symmetrically"}, {"frequency_cm-1": 1106, "symmetry": "A1g", "kinetic_energy_and_motion": "O 100%; stretches C–O symmetrically"}, {"frequency_cm-1": 1401, "symmetry": "E1g", "kinetic_energy_and_motion": "C 74%, O 26%; stretches C–O antisymmetrically"}, {"frequency_cm-1": 1401, "symmetry": "E2g", "kinetic_energy_and_motion": "C 74%, O 26%; stretches C–O antisymmetrically"}, {"frequency_cm-1": 1479, "symmetry": "E1g", "kinetic_energy_and_motion": "C 73%, O 27%; stretches C–O antisymmetrically"}, {"frequency_cm-1": 1493, "symmetry": "E2g", "kinetic_energy_and_motion": "C 73%, O 27%; stretches C–O antisymmetrically"}], "optical_modes_by_where_symmetry_allows_them": {"Raman": "8A1g + 10E1g + 12E2g", "infrared": "9A2u + 11E1u", "neither Raman nor infrared": "2A1u + 2A2g + 10B1g + 2B1u + 2B2g + 8B2u + 10E2u"}}, "ground_state": {"method": "r²SCAN+U", "program": "dft", "energy_above_hull_meV_per_atom": 3, "magnetic_order": "ferromagnetic", "kind_of_order_is_decided_in_this_method": false}, "notes_on_the_results": {"notes": ["The lines' areas aren't calculated. The DFT code gives a magnet's only in a GGA, and in PBEsol without a U this one has no gap, or almost none.", "An imaginary frequency means that in r²SCAN+U the crystal would distort along that vibration. Moving the atoms along the vibration at 100i cm⁻¹ would lower the space group to P-31c.", "An imaginary mode, B2g at 100i cm⁻¹, isn't Raman-active, and so isn't among the lines.", "Its harmonic spectrum, by frozen waves, has a mode of 100i cm⁻¹ at A, so the crystal may distort at 0 K, and all of this is for the undistorted structure.", "The remaining notes are on the crystal's structure and ground state.", "The magnetic order is undecided, since the lowest states are too close to rank with confidence."]}, "run_times": {"this_property": ["r²SCAN+U finite-difference Γ-point phonons with their ground state (44 atoms, 54 k-points, spin-polarised): 63 min on 16 vCPUs (Intel Xeon).", "PBEsol single point (44 atoms, 25 k-points, spin-polarised): 21 s on 4 vCPUs (Intel Xeon).", "Together these used 17 vCPU-hours."]}}